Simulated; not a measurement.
{"formula": "Rb2CePaSe4", "space_group": "P2/m", "property": "magnetic ground state among collinear orders", "method": {"name": "r²SCAN+rVV10", "program": "dft", "known_error": "On compounds of Ce, Yb and the actinides in our tests, it told rightly whether a magnet has a net moment or is an antiferromagnet in 29 of 41, and gave moments to 30 of 43 that have no magnetic order. Its competing phases and elements may have used any of our builds. Put on one zero, their energies agreed within 0.13 meV per atom in nine of ten, but about one magnetic run in fifty ended in another state."}, "notes": ["The moments are spins alone, and a site's is that within a sphere whose radius is about 0.4 of its atom's shortest bond.", "The values with spin–orbit coupling rest on a further run, with no atom moved and the spins started along c. All the others leave it out. A small change in Ce's spin doesn't show that the coupling matters little.", "The polarisation is averaged over about 0.1 eV.", "Few compounds of Pa have been made, so a missing competing phase is likelier than usual.", "r²SCAN leaves the 4f electron of trivalent Ce at the Fermi level, which can make an insulator a metal. A partly filled 4f shell has several states in r²SCAN, and a calculation can end in one that is up to 0.1 eV per atom above the lowest.", "A partly filled 5f shell has several states in r²SCAN, and a calculation can end in one that is up to 0.1 eV per atom above the lowest, with another gap and another ranking of the magnetic orders.", "The moments on protactinium are the spins alone, without the orbital moment, which opposes the spin and is usually as large or larger. The real moments on protactinium, and their order, may be quite different, or they may vanish.", "r²SCAN+rVV10 can give a metal moments that are too large, or that the real one lacks, and can choose the wrong order.", "The moment on Ce is the spin alone, without the orbital moment, which opposes the spin and is usually larger."], "caution": "Some of these results are doubtful; see the notes after them.", "structure": {"cell": {"a": 7.521, "b": 4.311, "c": 8.31, "beta": 107.44}, "sites": [["Rb", "1a", 0, 0, 0], ["Rb", "1e", 0.5, 0.5, 0], ["Ce", "1f", 0, 0.5, 0.5], ["Pa", "1g", 0.5, 0, 0.5], ["Se", "2m", 0.2417, 0, 0.7049], ["Se", "2n", 0.2718, 0.5, 0.2968]], "relaxed_in": "r²SCAN+rVV10", "starting_structure": "a calculated one from the Alexandria database"}, "values": {"magnetic_order": "ferromagnetic", "kind_of_order_is_decided_in_this_method": false, "net_moment_μB_per_formula_unit": 3.0, "magnetisation_T": 0.14, "site_moments_μB": {"Ce": 1.12, "Pa": 1.39}, "spin_polarisation_at_fermi_level_percent": 95, "with_spin_orbit": {"sizes_of_spin_moments_μB": {"Ce": 1.11, "Pa": 1.26}, "net_spin_moment_μB_per_formula_unit": 2.89}, "without_it_on_the_same_k_points": {"sizes_of_spin_moments_μB": {"Ce": 1.12, "Pa": 1.39}, "net_spin_moment_μB_per_formula_unit": 2.99}, "list_of_orders": [{"order": "parallel spins", "energy_meV_per_magnetic_atom": 0}, {"order": "spins opposed in none of the Pa–Pa pairs at 4.31 Å, all of the Ce–Ce pairs at 8.32 Å and none of the Ce–Pa pairs at 4.33 Å", "energy_meV_per_magnetic_atom": 0.4}, {"order": "spins opposed in none of the Pa–Pa pairs at 4.31 Å, all of the Ce–Ce pairs at 8.32 Å and half of the Ce–Pa pairs at 4.33 Å", "energy_meV_per_magnetic_atom": 11.6}, {"order": "Ce opposed to Pa (spins opposed in none of the Pa–Pa pairs at 4.31 Å, none of the Ce–Ce pairs at 8.32 Å and all of the Ce–Pa pairs at 4.33 Å)", "energy_meV_per_magnetic_atom": 23}, {"order": "spins opposed in all of the Pa–Pa pairs at 4.31 Å, all of the Ce–Ce pairs at 8.32 Å and half of the Ce–Pa pairs at 4.33 Å", "energy_meV_per_magnetic_atom": 51}]}, "ground_state": {"method": "r²SCAN+rVV10", "program": "dft", "energy_above_hull_meV_per_atom": 25}, "notes_on_the_results": {"notes": ["By their coarse meshes of k-points, the list's energies can be several meV off.", "The magnetic order is undecided, since the lowest states are too close to rank with confidence. One of them has opposed spins and no net moment, and the values are for another.", "This is the lowest state found from nine collinear starts. The list's distances and energies, per Ce or Pa atom, are from rougher runs with fewer k-points, on the structure relaxed from parallel spins. With the two compared states relaxed and with the full k-points, the best other state lies within 0.1 meV per Ce or Pa atom of it. The list leaves out further states, from +12.0 up.", "The minority spin has a gap of 2.68 eV, with the Fermi level within 0.05 eV of its upper edge. r²SCAN puts the filled 5f levels of protactinium too high and the empty ones too low, which can close a gap, and then makes its magnetic order and spin polarisation unreliable.", "Spin–orbit coupling takes the ground state's density of states at the Fermi level from 0.39 to 0.51 per eV per atom."]}}